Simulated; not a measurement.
{"formula": "ScZrAl4", "space_group": "F-43m", "property": "Bader charges", "method": {"name": "r²SCAN, with Bader's analysis of the density", "program": "our DFT code", "known_error": "In our tests on over 100 crystals, our DFT code's and VASP's mean charges of an element differed by 0.01 e in the median, and by about 0.3 e at most, in perchlorates, where our DFT code's match a calculation with all the electrons."}, "notes": ["A Bader charge is not an oxidation state: in a salt it's usually smaller, and in an alloy it also counts how the atoms share the space.", "Our own script averages the atoms' charges, and gives any maximum of the density on a bond between two like atoms of a non-metal or metalloid to those atoms.", "Electrons between the atoms, as in an electride, count as an atom's unless the density has a maximum there."], "values": {"mean_charges_e": {"Sc": 1.38, "Zr": 0.92, "Al": -0.57}, "mean_basin_volumes_Å3": {"Sc": 12.3, "Zr": 18.4, "Al": 18.9}}, "structure": {"cell": {"a": 7.523}, "sites": [["Sc", "4a", 0, 0, 0], ["Zr", "4c", 0.25, 0.25, 0.25], ["Al", "16e", 0.6249, 0.6249, 0.6249]], "relaxed_in": "r²SCAN", "starting_structure": "a calculated one from the Alexandria database"}, "ground_state": {"method": "r²SCAN", "program": "our DFT code", "energy_above_hull_meV_per_atom": 2, "magnetic_order": "none"}, "run_times": {"this_property": ["Our DFT code, r²SCAN single point with Bader charges (6 atoms, 1,024 k-points): 10 s on 4 vCPUs (AMD EPYC)."]}}